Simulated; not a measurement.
{"formula": "B4TeO8", "space_group": "C2/c", "property": "relaxed structure and formation energy", "method": {"name": "r²SCAN", "program": "dft", "known_error": "On oxides and halides in our tests, it missed measured formation enthalpies by 0.07 eV per atom and volumes by 1% on average. Its competing phases and elements may have used any of our builds. Put on one zero, their energies agreed within 0.13 meV per atom in nine of ten, but about one magnetic run in fifty ended in another state."}, "notes": ["A learned potential took the relaxation's first steps, and DFT finished it. No distortion of lower symmetry was looked for, except any that an order of spins or orbitals brings, so the crystal may be unstable against one.", "The values with spin–orbit coupling rest on a further run, with no atom moved. All the others leave it out.", "The hull is built from a list of measured and predicted phases of these elements, in the same method. Most of those were relaxed by a learned potential and then loosely by DFT, which in a few left the potential's cell as it was.", "A label such as B1 counts that element's sites, in the structure's order.", "Our list of phases has no other structure of this formula, so none was compared.", "The gap in r²SCAN is typically 20 to 30% too narrow, by our tests."], "structure": {"cell": {"a": 15.735, "b": 4.236, "c": 7.444, "beta": 114.77}, "sites": [["B", "8f", 0.1409, 0.1788, 0.492], ["B", "8f", 0.1958, 0.3037, 0.1996], ["Te", "4e", 0, 0.5466, 0.25], ["O", "8f", 0.0487, 0.2698, 0.4795], ["O", "8f", 0.1315, 0.3076, 0.2986], ["O", "8f", 0.1583, 0.1475, 0.0151], ["O", "8f", 0.2158, 0.3544, 0.6646]], "relaxed_in": "r²SCAN", "before_relaxation": {"source": "a guess, made by putting other elements into another crystal's structure, and relaxing or resizing it with learned potentials", "space_group": "C2/c", "cell": {"a": 15.767, "b": 4.232, "c": 7.442, "beta": 114.85}, "sites": [["B", "8f", 0.141, 0.1782, 0.4914], ["B", "8f", 0.196, 0.3043, 0.1987], ["Te", "4e", 0, 0.5462, 0.25], ["O", "8f", 0.0491, 0.2676, 0.4797], ["O", "8f", 0.1318, 0.3073, 0.2983], ["O", "8f", 0.1586, 0.148, 0.0144], ["O", "8f", 0.2158, 0.3542, 0.6646]]}}, "values": {"formation_energy_eV_per_atom": -2.189, "energy_above_hull_meV_per_atom": 11, "cohesive_energy_eV_per_atom": 6.02, "band_gap_eV": 4.54, "gap_is_direct": false, "least_direct_gap_eV": 4.64, "density_g_per_cm3": 4.41, "volume_Å3_per_atom": 8.67, "magnetic_order": "none", "formation_energy_with_spin_orbit_eV_per_atom": -2.184, "band_gap_with_spin_orbit_eV": 4.46, "least_direct_gap_with_spin_orbit_eV": 4.54, "dimensions_of_bonding": 3, "is_polar": false, "nearest_neighbours_Å": {"B–O": 1.41, "Te–O": 1.95}, "neighbours": {"B1 and B2": "4 O at 1.41 to 1.53 Å", "Te": "4 O (2 at 1.95 and 2 at 2.19 Å, the nearest two 106° apart)", "O1": "1 B at 1.46 Å and 1 Te at 1.95 Å (B–O–Te 103°)", "O2": "2 B at 1.48 and 1.49 Å (132° apart) and 1 Te at 2.19 Å", "O3": "2 B at 1.41 Å (124° apart)", "O4": "3 B (1 at 1.49, 1 at 1.52 and 1 at 1.53 Å)"}, "lowest_mixture_of_other_formulas": [{"formula": "B2O3", "space_group": "P3_121", "share_of_atoms": 0.769, "formation_energy_eV_per_atom": -2.544, "structure_is_from": "the Materials Project"}, {"formula": "TeO2", "space_group": "P4_32_12", "share_of_atoms": 0.231, "formation_energy_eV_per_atom": -1.056, "structure_is_from": "the Materials Project"}], "energy_above_that_mixture_meV_per_atom": 11}, "notes_on_the_results": {"notes": ["Through its 4 O, B1 shares an edge with 1 Te, and corners with 4 B (B–O–B 118 to 132°). Through its 4 O, B2 shares corners with 6 B (B–O–B 118 to 132°) and 1 Te. Through its 4 O, Te shares edges with 2 B, and corners with 2 B.", "The formation energy is relative to α-rhombohedral B, trigonal Te and O₂ molecules.", "The relaxed crystal is itself among the listed phases, one built by analogy with a form of UB₄O₈.", "No moments survive from a start with parallel spins.", "The band gap is indirect, from the zone-boundary point k = (1, 0, 0) to the zone-boundary point k = (0.5, 0.5, −0.5). The least direct gap lies at the zone-boundary point k = (1, 0, 0). Here k is in the reciprocal axes of the conventional cell."]}, "run_times": {"relaxation_and_ground_state": ["The learned potential PET-MAD, first guess at the structure, which DFT may not use (26 atoms): 14 s on 4 vCPUs (AMD EPYC).", "r²SCAN single point, 2 runs (26 atoms): 6 s (200 k-points) and 9 s (48 k-points, spin-polarised) on 16 vCPUs (AMD EPYC).", "r²SCAN single point (26 atoms, 24 k-points): 7 s on 4 vCPUs (AMD EPYC).", "r²SCAN relaxation (26 atoms, 48 k-points, 7 steps): 6 s on 16 vCPUs (AMD EPYC).", "r²SCAN single point with band energies, 2 runs (26 atoms, 48 k-points): 8 s (bands at 39 k-points) and 15 s (bands at 92 k-points) on 16 vCPUs (AMD EPYC).", "r²SCAN+SOC single point with band energies (26 atoms, 24 k-points, bands at 12 k-points): 10 s on 16 vCPUs (AMD EPYC).", "Together these used 16 vCPU-minutes."]}}